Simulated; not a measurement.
{"formula": "Ta5NbW4", "space_group": "P4/mmm", "property": "optical response and colour of a metal", "method": {"name": "r²SCAN", "program": "dft", "known_error": "In our tests on 21 metals, its reflectance near 633 nm missed the measured one by 4 percentage points in the median, but by 19 to 28 in copper, TiN and AuAl₂, and in an earlier test by 38 in VN."}, "notes": ["The spectrum is that of independent particles, without local fields or spin–orbit coupling. The free electrons' damping isn't calculated, but taken as 0.1 eV. The transitions between bands are smeared by 0.1 eV, and their lifetimes, which would smooth peaks and dips, are left out.", "A reflectance is a flat surface's at normal incidence, and the colour is that of its mirror reflection in daylight. They and ε are means over polarisations. The film is free-standing and has that mean ε, and the sunlight is AM1.5G. The sphere is far smaller than the wavelength, and a value for a range is a mean over photon energy.", "The lowest plasmon is taken as the first energy at which ε₁ rises through zero with an ε₂ under 2, or under 5 if that zero is sharp. The strongest peak of energy loss can lie far higher. Over 8 eV ε₁ often grazes zero, so the plasmon can be many eV wide, and another zero could have counted. Its energy hasn't been tested against measurement."], "structure": {"cell": {"a": 3.233, "c": 16.301}, "sites": [["Ta", "1a", 0, 0, 0], ["Ta", "2g", 0, 0, 0.1976], ["Ta", "2g", 0, 0, 0.3944], ["Nb", "1d", 0.5, 0.5, 0.5], ["W", "2h", 0.5, 0.5, 0.0988], ["W", "2h", 0.5, 0.5, 0.2975]], "relaxed_in": "r²SCAN", "starting_structure": "a calculated one from the Alexandria database"}, "values": {"unscreened_plasma_energy_of_free_electrons_eV": 6.97, "least_unscreened_plasma_energy_over_polarisations_eV": 5.77, "polarisation_of_plasmon_and_onset": "across c", "lowest_plasmon_eV": 23.6, "interband_onset_eV": null, "reflectance_percent": {"450 nm": 48, "550 nm": 48, "633 nm": 54, "650 nm": 56}, "permittivity_at_633_nm": {"ε1": -3.0, "ε2": 16}, "interband_ε2": {"0.5 eV": 76, "0.75 eV": 26, "1 eV": 18, "1.25 eV": 17, "1.5 eV": 17, "2 eV": 15, "3 eV": 18, "5 eV": 22}, "plasmonic_quality_−ε1/ε2_at_633_nm": 0.19, "colour_CIELAB": {"L*": 76, "a*": 3, "b*": 1, "C*": 3}, "sunlight_absorbed_by_an_opaque_piece_percent": 35, "daylight_through_a_10_nm_film_percent": 27, "width_of_hyperbolic_range_eV": 0.0, "absorption_of_a_small_sphere_in_water_um2_per_um3": {"400 to 700 nm": 14, "700 to 1350 nm": 5.0}, "mean_interband_ε2_from_800_to_2500_nm": 25}, "ground_state": {"method": "r²SCAN", "program": "dft", "energy_above_hull_meV_per_atom": 12, "magnetic_order": "none"}, "notes_on_the_results": {"notes": ["The free electrons' plasma energy is 6.97 eV (7.5 across c and 5.8 along c). The plasmon is given for light polarised across c, where the crystal conducts best. That polarisation's ε₁ first rises through zero at 2.16 eV, but with an ε₂ of 16 that is too damped to count as a plasmon. The lowest zero that is sharp, or has little loss, is the plasmon at 23.60 eV.", "Up to 8 eV, the mean ε₂ of the transitions between bands has a local peak of 22 at 5.0 eV. For light polarised across c, the ε₂ of the transitions between bands is already over 1 at 0.3 eV, the lowest energy that is looked at, so no onset is given. A clear window, in which it stays under 1 just above the plasmon, is looked for only where the plasmon lies under 5 eV.", "At 633 nm, depending on the polarisation, it reflects 55% across c and 52% along c, a contrast of 3 points.", "Between 0.5 and 5 eV, a small sphere of it in water absorbs with its most prominent peak at 4.04 eV, where its cross-section for each volume is 27 μm² per μm³ and ε is 2.0 + 13i for the polarisation that absorbs most. The sphere's plasmon needs ε₁ near −3.5 and a small ε₂.", "From 2.07 eV to 2.16 eV, ε₁ is negative for one polarisation and positive for another, and that is the widest of several such stretches. But to count as hyperbolic it has to be larger in size than ε₂ in both, and no such range is 0.05 eV wide. Within that stretch it comes nearest at 2.12 eV, where ε is −0.58 + 15i across c and 0.62 + 16i along c."]}, "run_times": {"this_property": ["r²SCAN single point with independent-particle optics (10 atoms, 507 k-points, 171 bands, k·p interpolation between the k-points): 2.9 min on 4 vCPUs (AMD EPYC)."]}}